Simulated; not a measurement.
{"formula": "LuTaO4", "space_group": "P2/c", "property": "point defect", "of": {"defect": "interstitial O"}, "method": {"name": "r²SCAN supercell at one k-point, searched from several starting structures in PBEsol, relaxed in VASP, given its energies by single points in our DFT code, corrected for its size, and set against HSE06's band edges", "program": "VASP 6.6.1 for the supercells' structures, with our DFT code for their energies, our DFT code for the band edges and the permittivity, and pydefect 0.10.1 for the correction", "known_error": "This sort of defect wasn't checked systematically, but donors' levels deeper than 0.1 eV were 0.4 eV from measured ones on average, and anion vacancies' 0.6 eV; formation energies were 0.5 eV off for Schottky and Frenkel pairs, nearly all in halides, and a like calculation of neutral oxygen vacancies was 0.8 eV off. All those tests but the oxygen vacancies' had VASP's energies for the supercells, and not our DFT code's. The cells weren't relaxed again in our DFT code, which would usually change the energies only slightly."}, "notes": ["Charges from +2 to −2 were calculated, in a supercell of 96 atoms whose images lie 10.9 Å apart. There, at one mean-value k-point, away from Γ, VASP relaxed 16 defect structures with PBEsol, and then, with r²SCAN, the best at each charge that the defect held. A relaxation stops, often at its first step in the second functional, once it is predicted to gain under 4 meV more in the first or 8 meV in the second, and that gain is counted. One that runs out of steps may have up to 50 meV left. The size correction (after Kumagai and Oba) uses a static permittivity of 14 to 26 by axis.", "The remaining notes are on the crystal's structure and ground state.", "In a wide-gap oxide of Ti, V, Nb, Ta, Mo or W, the gap in r²SCAN is typically 0 to 15% below the measured edge of absorption, by our tests.", "With spin–orbit coupling a gap in r²SCAN is usually too narrow, so it needn't be nearer the real one than the gap without."], "structure": {"cell": {"a": 5.054, "b": 5.426, "c": 5.232, "beta": 96.04}, "sites": [["Lu", "2e", 0, 0.231, 0.25], ["Ta", "2f", 0.5, 0.6968, 0.25], ["O", "4g", 0.2476, 0.0832, 0.595], ["O", "4g", 0.2669, 0.4328, -0.001]], "relaxed_in": "r²SCAN", "starting_structure": "a calculated one from the Materials Project"}, "values": {"host_band_gap_eV": 5.75, "stable_charges": [2, 1, 0, -2], "transition_levels": [{"charges": "+2/+1", "above_valence_band_eV": 0.57, "below_conduction_band_eV": 5.18}, {"charges": "+1/0", "above_valence_band_eV": 0.97, "below_conduction_band_eV": 4.78}, {"charges": "0/-2", "above_valence_band_eV": 2.56, "below_conduction_band_eV": 3.19}], "formation_energy_with_fermi_level_at_valence_band_top_eV": {"+2": 1.05, "+1": 1.61, "0": 2.59, "-1": 5.36, "-2": 7.72}, "formation_energy_with_fermi_level_in_mid_gap_eV": 1.97, "growth_for_these_energies": {"favours_the_defect": "most", "chemical_potentials_from_elements_at_0_K_eV": {"O": -1.1}, "in_equilibrium_with": ["O₂ gas at 1000 K and 1 bar"]}, "opposite_growth": {"chemical_potentials_from_elements_at_0_K_eV": {"O": -4.6}, "in_equilibrium_with": ["elemental Ta", "solid Lu₂O₃ from the Materials Project"], "adds_to_formation_energy_eV": 3.5}, "unpaired_electrons": {"+2": 0, "+1": 1, "0": 0, "-2": 0}}, "ground_state": {"method": "r²SCAN", "program": "our DFT code", "energy_above_hull_meV_per_atom": 0, "magnetic_order": "none"}, "notes_on_the_results": {"notes": ["Aligned by the mean electrostatic potential, HSE06's valence-band top lies 0.74 eV below r²SCAN's, and its conduction-band bottom 0.40 eV above r²SCAN's, whose gap is 4.61 eV with the supercell's settings. These values leave out spin–orbit coupling, which narrows the ground state's gap by 0.10 eV. Unless it is said below, a deep level stays put while those edges move, so its depth changes by that edge's shift.", "The formation energies and levels are from single points in our DFT code with r²SCAN, at the same k-point, on the structures that VASP relaxed: the perfect cell's and the defect's at charges of +2, +1, 0, −1 and −2. The elements' energies are our DFT code's too, as the chemical potentials are. The structures, the spins, the orbitals that decide which states count and the relaxation that follows a capture are VASP's. So are r²SCAN's own gap and band edges above, and the energy by which the perfect crystal traps a carrier, which therefore compares only roughly with the energies here.", "The level (0/−2) takes more than one electron at once (negative U), and there the charge −1 lies 0.21 eV higher.", "At a charge of −2, it has 2 Ta at 2.11 Å, 4 O at 2.22 to 2.43 Å and 2 Lu at 2.27 to 2.48 Å. At a charge of 0, it has 1 O at 1.50 Å. At a charge of +1, with one unpaired electron and 80% of the atoms' spin on three O, it has 1 O at 1.43 Å. At a charge of +2, it has 2 O at 1.49 Å.", "From its element at 0 K, whatever else that would form, it costs 1.10 eV less.", "At a charge of 0 the defect can capture an electron from the conduction-band bottom, which frees 2.98 eV. Its luminescence isn't settled, since with the atoms held the charge of −1 didn't stay on the defect, so these numbers are only for information. The atoms then rearrange, by 26.1 amu^½ Å in mass-weighted distance, and give 2.86 eV to phonons, so the emission peaks at 0.12 eV. Of that relaxation, 0.19 eV is the correction for the cell's size, mostly for the ions' polarisation beyond it. The motion and its forces are only those within the cell. An atom moves by 1.5 Å or more, so that distance is too long if a like site lies nearer. By the forces that set off that motion, the phonons' mean energy is 15 meV, and so the Huang–Rhys factor is 191. That makes the band 0.49 eV wide at half its height in the cold, and 0.92 eV at 300 K. The two states' parabolas cross 0.00 eV up, which is the classical barrier to capture without light. Any error in HSE06's gap passes into these energies. This capture is at the level (0/−1), 2.78 eV above the valence-band top and 2.98 eV below the conduction-band bottom. That isn't among the levels above, since the state at a charge of −1 misses being stable by 0.21 eV where it comes nearest. In that state, with one unpaired electron and 83% of the atoms' spin on two O, it has 3 O at 1.98 to 2.39 Å, 2 Ta at 2.15 to 2.20 Å and 1 Lu at 2.38 Å.", "O₂ is taken as no richer than at 1000 K and 1 bar, and all else is at 0 K. With the Fermi level less than 1.89 eV below the conduction-band bottom its energy is below zero, so it would form until it had pushed the Fermi level back.", "The level (+2/+1) lies inside r²SCAN's own valence band, and would leave the gap if it moved with that edge to HSE06's. By this method, the last hole at a charge of +2 is bound hardly more deeply, if at all, than one that traps itself in the perfect crystal, which gains 0.47 eV with its self-interaction avoided. So it may belong or pass to the host, and that charge may not be stable. Each charge's spin was chosen in PBEsol, at a k-point that splits degenerate levels, so a higher one may be the true one. Only its likeliest places were calculated, so a lower one may have been missed. Only the nearest neighbours are listed, so longer bonds may be left out. In such a compound of Ta, HSE06's gap may be too wide as well as too narrow, and the levels' depths err with it. The edges' error also passes into the formation energies of charged states, and of those with a shallow or localised carrier."]}, "run_times": {"this_property": ["Our DFT code, r²SCAN single point, 7 runs: from 11 s (12 atoms, 72 k-points) to 1.8 min (97 atoms, 1 k-point, spin-polarised, charged cell) on 4 vCPUs (Intel Xeon), summing to 6.8 min.", "Our DFT code, HSE06 single point with band energies (12 atoms, 40 k-points, bands at 5 k-points): 46 s on 16 vCPUs (AMD EPYC).", "Our DFT code, r²SCAN single point with band energies (12 atoms, 126 k-points, bands at 4 k-points): 14 s on 4 vCPUs (Intel Xeon Platinum 8259CL).", "Our DFT code, r²SCAN DFPT Γ-point phonons, permittivity and Born charges with their ground state (12 atoms, 72 k-points, further k-points of its own for the field's response): 4 s on one H100 GPU.", "pydefect, finite-size charge corrections, 17 runs: 2 to 3 s each on 4 vCPUs, summing to 37 s.", "Its runs, timed or not, include those on the perfect crystal, and any on an element, but not those behind its hull of competing phases."]}}